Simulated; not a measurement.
{"series": "Core levels of NHx-ended silicon nitride", "what_changes": "its form and face", "about": "These values are gathered from the members' own records, and the series may have further members that aren't given here. A pair of members is compared in the methods that have both. The methods disagree on it if two put it in opposite orders, each by more than any stated margin, and it's otherwise too close to tell if one is within that margin. Signs are counted likewise. A percentage is null where the mean size is within the margin. Agreement between methods doesn't show that they're right.", "quantities": [{"quantity": "shift from the substrate's own line, of a top atom of the substrate's anion, in eV", "methods_and_checks": ["Plane-wave PAW DFT in VASP 6.6.1, as the difference of total energies with and without a core hole, corrected on a surface for the hole's periodic images. Each functional takes the same structure, which r²SCAN+rVV10 in our DFT code relaxed, mostly from a learned potential's proposal. Each element's binding energies are tied to one measured line, so the functionals' agreement on their size shows little, and it's their changes between members that test them. The runs have a frozen core, and on our test molecules r²SCAN's 2p shifts of Al, Si, P and S were on average 6 to 7% larger than all-electron PySCF's, by up to 0.6 eV, and some metals' were off by as large a share or more. A small shift whose initial- and final-state parts nearly cancel can be off by a larger one. A member with unlike atoms of an element gives the sort that its note names. Unless the quantity names an element, that atom can be of another element from one member to the next, as the one that binds comes first. Outside metals each face has its own zero, its vacuum level, so a change of binding energy between faces includes that of their potentials, and spectra wouldn't show it as it stands. Members can differ in their site and coverage, and their own records have the known errors."], "members": [{"member": "β-Si₃N₄(0001) with 6.0 NH₂ and 6.0 NH per nm²", "note": "1s of N bonded to 2 H and Si; its sort is unchecked against measurements", "r²SCAN": 1.74, "HSE06": 1.73, "PBEsol": 1.61}, {"member": "β-Si₃N₄(10-10) with 4.5 NH₂ and 4.5 NH per nm²", "note": "1s of N bonded to 2 H and Si; its sort is unchecked against measurements", "r²SCAN": 1.09, "HSE06": 1.07, "PBEsol": 1.0}, {"member": "amorphous Si₃N₄ with 4.3 NH₂ and 4.3 NH per nm²", "note": "1s of N bonded to 2 H and Si; its sort is unchecked against measurements", "r²SCAN": 1.48, "HSE06": 1.44, "PBEsol": 1.36}], "agreement": {"margin": 0.1, "all methods": {"on_each_member's_sign": {"agree": 3, "disagree": 0}, "on_each_pair's_order": {"agree": 3, "disagree": 0}}, "HSE06 against r²SCAN": {"on_each_member's_sign": {"agree": 3, "disagree": 0}, "on_each_pair's_order": {"agree": 3, "disagree": 0}, "mean_difference": -0.0233, "mean_absolute_difference_as_percent_of_the_mean_size": 1.6, "mean_absolute_difference_in_changes_between_members_as_percent_of_their_mean_size": 4.6}, "PBEsol against r²SCAN": {"on_each_member's_sign": {"agree": 3, "disagree": 0}, "on_each_pair's_order": {"agree": 3, "disagree": 0}, "mean_difference": -0.113, "mean_absolute_difference_as_percent_of_the_mean_size": 7.9, "mean_absolute_difference_in_changes_between_members_as_percent_of_their_mean_size": 6.2}}}, {"quantity": "shift from the substrate's own line, of a top atom of the substrate's cation, metal or semiconductor, in eV", "methods_and_checks": ["Plane-wave PAW DFT in VASP 6.6.1, as the difference of total energies with and without a core hole, corrected on a surface for the hole's periodic images. Each functional takes the same structure, which r²SCAN+rVV10 in our DFT code relaxed, mostly from a learned potential's proposal. Each element's binding energies are tied to one measured line, so the functionals' agreement on their size shows little, and it's their changes between members that test them. The runs have a frozen core, and on our test molecules r²SCAN's 2p shifts of Al, Si, P and S were on average 6 to 7% larger than all-electron PySCF's, by up to 0.6 eV, and some metals' were off by as large a share or more. A small shift whose initial- and final-state parts nearly cancel can be off by a larger one. A member with unlike atoms of an element gives the sort that its note names. Unless the quantity names an element, that atom can be of another element from one member to the next, as the one that binds comes first. Outside metals each face has its own zero, its vacuum level, so a change of binding energy between faces includes that of their potentials, and spectra wouldn't show it as it stands. Members can differ in their site and coverage, and their own records have the known errors."], "members": [{"member": "β-Si₃N₄(0001) with 6.0 NH₂ and 6.0 NH per nm²", "note": "2p3/2 of Si bonded to 4 N; only the highest 9 of the 18 such atoms; its sort is unchecked against measurements", "r²SCAN": 0.16, "HSE06": 0.16, "PBEsol": 0.16}, {"member": "β-Si₃N₄(10-10) with 4.5 NH₂ and 4.5 NH per nm²", "note": "2p3/2 of Si bonded to 4 N; only the highest 6 of the 18 such atoms; its sort is unchecked against measurements", "r²SCAN": 0.11, "HSE06": 0.11, "PBEsol": 0.11}, {"member": "amorphous Si₃N₄ with 4.3 NH₂ and 4.3 NH per nm²", "note": "2p3/2 of Si bonded to 4 N; its sort is unchecked against measurements", "r²SCAN": 0.15, "HSE06": 0.16, "PBEsol": 0.15}], "agreement": {"margin": 0.1, "all methods": {"on_each_member's_sign": {"agree": 3, "disagree": 0}, "on_each_pair's_order": {"agree": 0, "disagree": 0, "too_close_to_tell": 3}}, "HSE06 against r²SCAN": {"on_each_member's_sign": {"agree": 3, "disagree": 0}, "on_each_pair's_order": {"agree": 0, "disagree": 0, "too_close_to_tell": 3}, "mean_difference": 0.00333, "mean_absolute_difference_as_percent_of_the_mean_size": 2.4, "mean_absolute_difference_in_changes_between_members_as_percent_of_their_mean_size": null}, "PBEsol against r²SCAN": {"on_each_member's_sign": {"agree": 3, "disagree": 0}, "on_each_pair's_order": {"agree": 0, "disagree": 0, "too_close_to_tell": 3}, "mean_difference": 0.0, "mean_absolute_difference_as_percent_of_the_mean_size": 0.0, "mean_absolute_difference_in_changes_between_members_as_percent_of_their_mean_size": null}}}]}